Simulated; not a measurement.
{"formula": "SbSeS5", "space_group": "P1", "property": "orbital make-up of the electronic states", "method": {"name": "r²SCAN+rVV10, with Löwdin's projections of the states", "program": "our DFT code", "known_error": "In our tests on 61 crystals, our DFT code and VASP agreed within 0.05 eV on a centre and 1 point on a share nine times in ten, but another choice of orbitals often changes a share by 10 to 60% of itself, and typically moves a centre by 0.1 eV, or by 0.3 for an early metal's d and 0.7 for a metal's p."}, "notes": ["Our DFT code projects the states on free atoms' orbitals, made orthogonal by Löwdin's method, and our own script averages over energy, so counts and shares are approximate.", "A shell's centre is the mean energy of the middle 80% of its filled states, over all its element's atoms, and its marks are the means around their 10% and 90% points. Its count includes its share of the bonds, so a formally empty shell has one too.", "Energies are from the valence-band top, and states are counted down to −17 eV. A shell may have gaps between its marks, so its centre is a mean and needn't be a level. Weight in a distant band can pull a mark far out, and the centre too.", "The shares of the highest filled and the lowest empty state are means over any states that are degenerate with them. Those within 0.3 eV can differ, since a flatter band nearby can outweigh that state.", "The rest of the states lies in shells that aren't named, such as most elements' outer s, or in no orbital, as between the atoms.", "These states are calculated without spin–orbit coupling, which would split Sb 5p and Se 4p.", "The remaining notes are on the crystal's structure and ground state.", "The gap in r²SCAN+rVV10 is typically 20 to 30% too narrow, by our tests."], "caution": "The crystal's structure or ground state is in some doubt; see the notes after the results.", "structure": {"cell": {"a": 6.346, "b": 7.174, "c": 9.685, "alpha": 68.86, "beta": 75.93, "gamma": 78.93}, "sites": [["Sb", "1a", 0, 0, 0], ["Sb", "1a", 0.3281, 1.0603, 0.282], ["Se", "1a", 0.1411, 0.1868, 0.5939], ["Se", "1a", 0.8353, 0.6874, 0.5492], ["S", "1a", -0.0565, -0.0406, 0.7675], ["S", "1a", 0.3806, 0.0939, -0.1107], ["S", "1a", 0.5125, 0.9137, 0.0753], ["S", "1a", 0.3535, 0.7039, 0.4556], ["S", "1a", 0.5756, 0.4494, 0.2105], ["S", "1a", 0.4749, 0.6906, 0.6359], ["S", "1a", 0.5967, 0.447, -0.0062], ["S", "1a", 0.6552, 1.1477, 0.3288], ["S", "1a", 0.9225, 0.3727, -0.0781], ["S", "1a", 0.9187, 0.4301, 0.4647]], "relaxed_in": "r²SCAN+rVV10", "starting_structure": "a calculated one from the Alexandria database"}, "values": {"filled_shells": {"Sb 5s": {"electrons_per_atom": 1.8, "centre_eV": -8.21, "lower_mark_eV": -13.1, "upper_mark_eV": -2.3}, "Sb 5p": {"electrons_per_atom": 2.5, "centre_eV": null, "lower_mark_eV": null, "upper_mark_eV": -0.7}, "Se 4p": {"electrons_per_atom": 3.9, "centre_eV": -3.22, "lower_mark_eV": -8.6, "upper_mark_eV": -0.5}, "S 3p": {"electrons_per_atom": 4.2, "centre_eV": -3.12, "lower_mark_eV": -8.0, "upper_mark_eV": -0.5}}, "shares_within_0.3_eV_of_the_valence_band_top_percent": {"S 3p": 71, "Se 4p": 17, "Sb 5p": 8, "Sb 5s": 1, "the rest": 4}, "shares_within_0.3_eV_of_the_conduction_band_bottom_percent": {"S 3p": 37, "Sb 5p": 34, "Se 4p": 12, "Sb 5s": 1, "the rest": 16}, "shares_of_the_highest_filled_state_percent": {"S 3p": 70, "Se 4p": 16, "Sb 5p": 9, "Sb 5s": 1, "the rest": 4}, "shares_of_the_lowest_empty_state_percent": {"Sb 5p": 40, "S 3p": 34, "Se 4p": 9, "Sb 5s": 1, "the rest": 15}}, "ground_state": {"method": "r²SCAN+rVV10", "program": "our DFT code", "energy_above_hull_meV_per_atom": 106, "magnetic_order": "none"}, "notes_on_the_results": {"notes": ["Part of Sb 5p lies far down, among the s bands, which pull its lower mark down to −11.1 eV, and can pull its centre too, which comes out at −3.69 eV, so neither is given as a value.", "The remaining notes are on the crystal's structure and ground state.", "The crystal's relaxation moved far from the starting structure."]}, "run_times": {"this_property": ["Our DFT code, r²SCAN+rVV10 single point with density of states (14 atoms, 48 k-points, 567-point k-mesh for the density of states): 84 s on 16 vCPUs (AMD EPYC)."]}}